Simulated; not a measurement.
{"what": "The passage of one Al atom through graphene with a single C vacancy, at 4% biaxial tension.", "series": ["Metals through graphene with a single C vacancy, at 4% biaxial tension (the metal changes)", "Al through graphene with a single C vacancy, under biaxial tension (the strain changes)"], "method": "Plane-wave PAW DFT in our DFT code, with a smooth cutoff about 390 eV, Gaussian smearing of 0.05 eV, a dipole correction and a search for lower electronic states at each minimum and top. Structures, and every value that names no other method, are from r²SCAN+rVV10 on a shifted 2×2 k-mesh, at its own lattice constant. The values of HSE06+rVV10, rev-vdW-DF2, RPBE are single points at those structures, and not their own minima or saddles. HSE06's rVV10 has our DFT code's own fitted damping. RPBE has no dispersion. Each value under energies includes the change that r²SCAN+rVV10 gave on a shifted 4×4 k-mesh. The periodic cell is neutral, with one guest, and the sheet free-standing, with no substrate, metal film or field. Energies are static, with no zero-point or thermal terms, and with collinear spin and no spin–orbit coupling.", "search": "The learned potential PET-MAD-S 1.6 proposed the structures: it dropped the atom on up to ten spots of each face (or of one, where they're alike) and put it at 16 random places in the sheet, all within 2.3 Å of the defect's middle, and relaxed 1 way through, of which 1 had its minima relaxed in DFT. The minima and tops given here were then relaxed in r²SCAN+rVV10, with every atom free and the cell fixed, the tops by a climbing elastic band. The atom was also dropped into the widest channel in r²SCAN+rVV10 itself. The path is the lowest over all those hops, which may be joined through copies by symmetry. Hops that looked far lower than the highest weren't climbed. No path was tried on which the atom stays behind in place of one of the sheet's, so a lower route may exist.", "lab_check": "The barriers are unchecked, as we found no measured one for a metal's passage through a known opening. Against related measurements, mostly on supported sheets or bulk crystals, r²SCAN+rVV10 missed two of our marks. Taking a top under the free atom's energy plus 0.3 eV as passable, it gave 4 of 5 reported outcomes (3 of them inferred with DFT's help), but not the only one that was blocked, Au at bilayer silica. For K on graphene it gave a binding 46% (0.46 eV) stronger, and a height just over 7% lower, than those on graphite, against marks of 25% and 7%. It met our marks on 6 bond lengths in graphene's holes (1.2% off on average; 4 are EXAFS fits of N-doped carbon powders) and on adatoms' sites and magnetism (5 of 6 right, but not Co's site).", "known_errors": "The search can miss a lower path or minimum. A second one, with other random starts and twice the effort, moved 5 of 58 random cases' barriers by over 0.1 eV: one down by 0.4 eV (53%), and four up by 8 to 14%. Another learned potential led DFT to a barrier over 0.1 eV lower in 2 of 27 (by 4 to 5%), and to such a deeper minimum in 1 of 28 (by 7% of its binding). Cells about twice as large moved 10 barriers by 0.05 eV on average (1.5% of their mean, but 45% of the smallest), and their binding energies by up to 7%, though the cases that depend most on the k-mesh weren't among them. In 4 cases VASP, on the same structures, differed by up to 0.02 eV in the barrier (at most 8%) and up to 0.13 eV in the binding energy (29% of that one).", "definitions": "A minimum counts if the guest has pulled none of the sheet's atoms from its place and lies within 3.1 Å of the defect's axis, or else only where no other was found. A landing is the lowest such one that an atom dropped from that side relaxed into, which can lie within the sheet, or at which the proposed paths stopped at over 0.5 Å from the middle on that side, if the way from there has the same top. A barrier is the path's top over that landing, so it leaves out the energy to get away again afterwards. The binding energy is the free atom's and the empty sheet's, less that of the deepest minimum that counts, which needn't lie on the path. A height is over the sheet's middle plane, as that lies about the atom. The solid metal is fcc Al.", "empty_sheet": {"cell": "C71", "unstrained_lattice_constant_A": 2.455, "faces_are_alike": true, "widest_straight_channel_radius_to_the_nuclei_A": 1.65, "buckling_A": 0.0, "cell_moment_muB": {"r²SCAN+rVV10": 2.0, "HSE06+rVV10": 2.0, "rev-vdW-DF2": 2.0, "RPBE": 2.0}, "work_function_of_the_upper_face_eV": 4.64, "about": "This is the lowest form that was found from starts near the plain cut. One whose atoms have hopped to other sites could be lower.", "largest_move_as_the_opening_relaxed_A": 0.21}, "free_atom_moment_muB": {"r²SCAN+rVV10": 1.0, "HSE06+rVV10": 1.0, "rev-vdW-DF2": 1.0, "RPBE": 1.0}, "outcome": "In r²SCAN+rVV10 the opening holds the atom 5.6 eV more tightly than the perfect sheet does, so getting away costs more than passing.", "energies": {"barrier_from_above_eV": {"r²SCAN+rVV10": 0.04, "HSE06+rVV10": 0.0, "rev-vdW-DF2": 0.09, "RPBE": 0.13}, "binding_energy_eV": {"r²SCAN+rVV10": 7.01, "HSE06+rVV10": 7.47, "rev-vdW-DF2": 6.81, "RPBE": 6.07}, "top_over_the_free_atom_eV": {"r²SCAN+rVV10": -6.98, "HSE06+rVV10": -7.47, "rev-vdW-DF2": -6.71, "RPBE": -5.94}, "deepest_minimum_over_the_solid_metal_eV": {"r²SCAN+rVV10": -3.28}, "top_over_the_solid_metal_eV": {"r²SCAN+rVV10": -3.24}, "deepest_minimum_over_an_adatom_on_the_perfect_sheet_eV": {"r²SCAN+rVV10": -5.62, "HSE06+rVV10": -6.01, "rev-vdW-DF2": -5.35, "RPBE": -5.09}, "top_over_an_adatom_on_the_perfect_sheet_eV": {"r²SCAN+rVV10": -5.58, "HSE06+rVV10": -6.01, "rev-vdW-DF2": -5.26, "RPBE": -4.96}}, "agreement": {"barrier_from_above": "The 4 functionals span 0.13 eV, and agree on the sign.", "binding_energy": "The 4 functionals span 1.40 eV (20% of r²SCAN+rVV10's value), and agree on the sign.", "top_over_the_free_atom": "The 4 functionals span 1.53 eV (22% of r²SCAN+rVV10's value), and agree on the sign."}, "landing_from_above": {"height_A": 0.48, "nearest_neighbours_A": {"C": [1.81, 1.81, 1.81]}, "guest_hirshfeld_moment_muB": 0.1, "guest_bader_charge_e": 2.34, "largest_move_of_a_sheet_atom_A": 0.25, "cell_moment_muB": {"r²SCAN+rVV10": 1.0, "HSE06+rVV10": 1.0, "rev-vdW-DF2": 0.0, "RPBE": 0.0}, "work_function_of_the_upper_face_eV": 4.63}, "top_of_the_path": {"height_A": -0.0, "nearest_neighbours_A": {"C": [1.78, 1.78, 1.78]}, "guest_hirshfeld_moment_muB": 0.08, "guest_bader_charge_e": 2.37, "largest_move_of_a_sheet_atom_A": 0.15, "cell_moment_muB": {"r²SCAN+rVV10": 1.0, "HSE06+rVV10": 1.0, "rev-vdW-DF2": 0.0, "RPBE": 0.0}, "work_function_of_the_upper_face_eV": 4.72, "energy_of_bending_the_sheet_alone_eV": 0.65}, "path": {"about": "From above to below, in r²SCAN+rVV10, without the finer mesh. Energies count from the landing from above, and the images' include the smearing's entropy.", "steps": [{"minimum_eV": 0.0, "height_A": 0.48, "nearest_neighbours_A": {"C": [1.81, 1.81, 1.81]}}, {"hop": "climbed", "top_eV": 0.04, "images_height_A": [0.48, 0.29, -0.0, -0.3, -0.48], "images_eV": [0.0, 0.02, 0.04, 0.02, 0.0], "images_cell_moment_muB": [1.0, 1.0, 1.0, 1.0, 1.0]}, {"minimum_eV": 0.0, "height_A": -0.48, "nearest_neighbours_A": {"C": [1.81, 1.81, 1.81]}}], "crosses_this_far_from_the_axis_A": 0.0}, "structures": {"about": "Cartesian positions in Å, from r²SCAN+rVV10, of the guest and of 24 of the sheet's atoms about its way.", "cell": [[15.318, 0.0, 0.0], [-7.659, 13.265, 0.0], [0.0, 0.0, 14.0]], "empty": ["C 1.42 -0.82 0.00", "C -1.27 2.25 0.00", "C 0.03 1.68 0.00", "C -1.28 3.72 0.00", "C 1.29 -2.23 0.00", "C 2.57 -2.97 0.00", "C 2.57 0.00 0.00", "C 3.85 -0.74 0.00", "C 1.30 2.27 0.00", "C 2.57 1.50 0.00", "C 0.00 4.45 0.00", "C 1.30 3.74 0.00", "C 3.84 -2.22 0.00", "C 3.83 2.22 0.00", "C -3.86 -0.76 0.00", "C -3.85 -2.23 0.00", "C -2.59 -2.99 0.00", "C -2.58 -0.03 0.00", "C -1.44 -0.87 0.00", "C -3.82 2.20 0.00", "C -2.55 1.47 0.00", "C 0.00 -4.43 0.00", "C -1.32 -2.26 0.00", "C -0.01 -2.98 0.00"], "landing_from_above": ["Al 0.00 0.00 0.59", "C 1.53 -0.88 0.21", "C -1.30 2.33 0.09", "C 0.00 1.77 0.22", "C -1.30 3.77 0.00", "C 1.37 -2.29 0.09", "C 2.61 -3.02 0.00", "C 2.67 -0.04 0.09", "C 3.92 -0.76 0.00", "C 1.30 2.33 0.09", "C 2.58 1.49 0.09", "C 0.00 4.48 -0.02", "C 1.31 3.77 0.00", "C 3.88 -2.24 -0.02", "C 3.84 2.22 0.02", "C -3.92 -0.76 0.00", "C -3.88 -2.24 -0.02", "C -2.61 -3.02 0.00", "C -2.67 -0.04 0.09", "C -1.53 -0.88 0.22", "C -3.84 2.22 0.02", "C -2.58 1.49 0.09", "C 0.00 -4.43 0.02", "C -1.37 -2.29 0.09", "C 0.00 -2.98 0.09"], "top_of_the_path": ["Al 0.00 0.00 0.00", "C 1.54 -0.89 0.00", "C -1.30 2.34 0.00", "C 0.00 1.78 0.00", "C -1.31 3.78 0.00", "C 1.38 -2.30 0.00", "C 2.62 -3.02 0.00", "C 2.68 -0.05 0.00", "C 3.93 -0.76 0.00", "C 1.30 2.34 0.00", "C 2.59 1.49 0.00", "C 0.00 4.48 0.00", "C 1.31 3.78 0.00", "C 3.88 -2.24 0.00", "C 3.84 2.22 0.00", "C -3.93 -0.76 0.00", "C -3.88 -2.24 0.00", "C -2.62 -3.02 0.00", "C -2.68 -0.05 0.00", "C -1.55 -0.89 0.00", "C -3.84 2.22 0.00", "C -2.59 1.49 0.00", "C 0.00 -4.43 0.00", "C -1.38 -2.30 0.00", "C 0.00 -2.99 0.00"]}, "run_times": ["relaxation with r²SCAN+rVV10 in our DFT code (2 atoms): 4 s on 8 vCPUs (AMD EPYC).", "starting structures, relaxed by the learned potential PET-MAD-S 1.6 (71 atoms): 55 s on 4 vCPUs (AMD EPYC).", "r²SCAN+rVV10 relaxations in our DFT code, with searches for lower electronic states, 17 runs (71 to 72 atoms): 106 to 329 s each on 16 vCPUs (AMD EPYC, Intel Xeon).", "a search for resting places and paths, by the learned potential PET-MAD-S 1.6 (72 atoms): 113 s on 8 vCPUs (Intel Xeon).", "r²SCAN+rVV10 climbing elastic band in our DFT code, with a search for lower electronic states at its top (72 atoms): 513 s on 16 vCPUs (Intel Xeon).", "single points in our DFT code, with searches for lower electronic states, by r²SCAN+rVV10, rev-vdW-DF2, RPBE, 4 runs (1 to 72 atoms): 145 to 431 s each on 16 vCPUs (AMD EPYC).", "HSE06+rVV10 single point in our DFT code, started from r²SCAN+rVV10's, with searches for lower electronic states, 4 runs (1 to 72 atoms): 27 to 33 s each on one H200.", "single points in our DFT code, with searches for lower electronic states, by r²SCAN+rVV10 (71 atoms): 78 s on 16 vCPUs (AMD EPYC).", "r²SCAN+rVV10 relaxation of the solid metal in our DFT code (1 atoms): 6 s on 8 vCPUs (AMD EPYC)."]}